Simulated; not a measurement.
{"subject": "A step of wet etching: the Ge–H bond of GeH₃–H, attacked in water by H₃O⁺ (hydrolysis), with 3 further water molecules", "context": "The molecule can be a dissolved product of etching. The etchant is met in acid baths. Clusters and etchants are crossed systematically, so this needn't be a workable etch, and one step's rate isn't a film's etch rate.", "cluster_smiles": "[GeH3:1][H:2]", "etchant_smiles": "[OH3+:3]", "numbered_atoms": "1 is the centre, 2 leaves it, and 3 or an atom like it attacks. Protons on N, O, S and halogens are free to move, so the names are of the starting forms.", "total_charge": 1, "method": {"search": "A learned potential (OrbMol-v2), with a correction for the solvent that we fitted to DFT, searched at random for the complexes, intermediates and saddles, with protons passing directly or by way of the other molecules. It kept only paths on which the named etchant breaks the named bond, though a water may bind the centre too, and which leave the cluster's other bonds whole. So an attack by another of the molecules, on another bond or on a capping group may be faster. Most of that search ran on a quicker network that we taught to copy the potential, which then refined the lowest. All structures are closed shells, so no path by way of radicals, or of the solid's own electrons and holes, was searched.", "structures_and_vibrations": "B3LYP-D4 in PySCF, in a C-PCM continuum of water with SMD's radii (but at least 2 Å for metals), then converged the lowest candidates, followed each saddle downhill to both its ends by relaxations in short steps, and gave the vibrations, by differences of its forces. Its basis is def2-SVP on H to F, and def2-TZVP on heavier atoms without the main groups' f functions, with diffuse functions on N, chalcogens and halogens. Every structure, vibration and energy here is from DFT or beyond. ", "energies": "Final energies are single points by PySCF, in the def2-TZVPD basis with density fitting, in SMD's continuum of water at 25 °C, with SMD18's radii for Br and I and at least 2 Å for each metal. Elements past Kr have def2's scalar-relativistic core potentials, and there is no other relativity, no spin–orbit coupling and no counterpoise correction. The second continuum is C-PCM, with 1.2 times the van der Waals radii (1.32 Å for H, and at least 2.4 Å for metals) and no surface tensions. The values in a vacuum are on the same structures. There most ions with two or more negative charges don't bind their last electrons, which only the basis holds in. CCSD(T) is a composite estimate of its basis limit in a vacuum, with ωB97M-V's solvation energy added: Hartree–Fock in quadruple zeta, MP2's correlation extrapolated from triple and quadruple zeta (both by PySCF), and Psi4's DLPNO-CCSD(T) less its local MP2 in triple zeta, with its normal cut-offs, but for a tight one on pairs and looser ones on triples. The bases are jun-cc-pV(n+d)Z for H, B to F and Al to Cl, cc-pwCVnZ for the d block, and aug-cc-pwCVnZ less its highest diffuse shell for the heavier p block, with core potentials from Cu on. The d block's outer cores and the heavier p block's d shells are correlated, and other cores are frozen. On 14 small reactions of ours, the local approximation was 0.014 eV (0.6% of their mean size) from canonical CCSD(T) on average, and at most 0.04 eV (3%), and bound every complex a little too weakly.", "charges_and_bond_orders": "Charges, Wiberg's bond orders (both in intrinsic atomic orbitals) and frontier levels are ωB97M-V's in SMD. Atoms are numbered by their lines in that point's own structure, and angles are in degrees.", "free_energies": "A free energy adds to each method's energy the zero-point and thermal terms of a rigid rotor and harmonic oscillator, with Grimme's free-rotor entropy for soft modes, at 1 mol/L. Each state is the lowest arrangement that was found for it, with no symmetry number or entropy of conformers, so values are for one bond. Changes of conformer and of hydrogen bonds, the moves of protons away from an intermediate's centre or within the reactants' and products' complexes, and a metal's uptake of water are all taken to be fast.", "barriers_and_rates": "The barrier is the largest rise in free energy along the path, from the separate reactants, their complex, or any intermediate that is reached before that rise's top. B3LYP-D4, with estimated thermal terms, judges which minima off the path are so reached. But where such a minimum seemed deep enough to raise the barrier, and its way in lay within about 30 kJ/mol of that top, ωB97M-V at 25 °C settles it for all methods. Every method's barrier is along the path that is lowest by ωB97M-V, which needn't be its own lowest. Rates are Eyring's, with no tunnelling or recrossing. The continuum is that of pure water at 25 °C at every temperature, which is a rough stand-in for a hot or concentrated bath, and its own entropy is counted in the energy. Bringing molecules together costs a gas's entropy here, so a barrier from the separate reactants probably grows too fast with temperature, by roughly 15 kJ/mol in 100 K, and these rates give no reliable activation energy."}, "known_errors": "These calculations missed their check against measurements, in every method. On 31 measured rates of molecules in water, ωB97M-V's barriers are 13 kJ/mol (17%) off on average, which is over a hundredfold in rate. It orders 49 of 53 clearly different pairs of molecules' rates rightly, but its differences are about as far off as the measured ones are large. Against 19 etch rates of Si, Ge and their compounds, each taken as one site's barrier, it's 27 kJ/mol (30%) off, and orders only 16 of 21 clear pairs rightly, so it doesn't predict selectivities. Its 22 activation energies are 30 kJ/mol (51%) too low on average. No molecule tested an oxidation, fluoride's attack on Si, or any bond of Si or Ge but Si–O, and nothing tested HfO₂, ZrO₂, a low-k film or any III–V compound but AlN. For bonds of Ge, ωB97M-V rightly makes SiGe slower than Si in TMAH, but with a barrier 40 kJ/mol (46%) too high. That of Ge in H₂O₂ is 57 (83%) too high, which wrongly makes it slower than Si there, though it really etches far faster. Water's own path also runs in such a bath, so a barrier above water's doesn't mean that this etchant slows the step. In our own tests, three new searches in place of the one, with an earlier and less thorough way of following them up, moved 102 barriers by 4 kJ/mol (6%) on average, 13 of them by over 10, and by at most 26. Converging and vibrating the structures again in a triple-zeta basis on every atom moved 21 smaller cases' barriers by 1.2 kJ/mol (1.4%) on average, and by at most 4. The forces leave out the grid's response. Adding it, on a finer grid, moved 34 structures' free energies by 0.3 kJ/mol on average (0.4% of a typical barrier), and by at most 3.", "separate_reactants": {"about": "The zero of every level is the cluster alone at 1 mol/L, and the etchant together with its waters at 1 mol/L, each in the continuum.", "cluster": {"centre": "Ge1", "centre's_charge": 0.4, "centre's_neighbours": [{"atoms": "Ge1–H2", "group": "H, which leaves", "length_ang": 1.539, "bond_order": 0.97, "charge": -0.1}, {"atoms": "Ge1–H3", "group": "H", "length_ang": 1.539, "bond_order": 0.97, "charge": -0.1, "angle_from_the_leaving_atom": 110}, {"atoms": "Ge1–H4", "group": "H", "length_ang": 1.539, "bond_order": 0.97, "charge": -0.1, "angle_from_the_leaving_atom": 109}, {"atoms": "Ge1–H5", "group": "H", "length_ang": 1.539, "bond_order": 0.97, "charge": -0.1, "angle_from_the_leaving_atom": 109}], "highest_filled_eV": -11.562, "lowest_empty_eV": 1.465}, "etchant_with_its_waters": {"molecules": "H₃O⁺ + 3 H₂O", "highest_filled_eV": -12.24, "imaginary_modes_counted_as_real_per_cm": ["30i"]}}, "mechanism": "direct: no adduct of the new group was found to lie on the path", "lowest_path_found": [{"point": "the reactants' complex", "molecules": "GeH₄ + H₃O⁺ + 3 H₂O", "free_energy_at_25_C_kJ_per_mol": {"ωB97M-V": 31.9, "PBE0-D3(BJ)": 29.3, "r²SCAN-D4": 31.8, "LC-ωPBE-D3(BJ)": 31.1, "CCSD(T)": 33.0, "ωB97M-V in C-PCM": 45.6}, "energy_without_thermal_terms_by_ωB97M-V_kJ_per_mol": -15.9, "centre": "Ge1", "centre's_charge": 0.39, "centre's_neighbours": [{"atoms": "Ge1–H2", "group": "H, which leaves", "length_ang": 1.539, "bond_order": 0.97, "charge": -0.1}, {"atoms": "Ge1–H7", "group": "H", "length_ang": 1.539, "bond_order": 0.97, "charge": -0.1, "angle_from_the_leaving_atom": 109}, {"atoms": "Ge1–H8", "group": "H", "length_ang": 1.539, "bond_order": 0.98, "charge": -0.09, "angle_from_the_leaving_atom": 109}, {"atoms": "Ge1–H9", "group": "H", "length_ang": 1.539, "bond_order": 0.97, "charge": -0.1, "angle_from_the_leaving_atom": 109}]}, {"point": "saddle 1", "what": "Between the two ends of its descents, Ge1–O3 forms, Ge1–H2 breaks, H11 moves from O6 to O4 and H13 moves from O4 to H2.", "unstable_mode_per_cm": "809i", "that_mode_mostly_changes": ["O4–H13", "H2–H13"], "free_energy_at_25_C_kJ_per_mol": {"ωB97M-V": 144.4, "PBE0-D3(BJ)": 139.3, "r²SCAN-D4": 131.6, "LC-ωPBE-D3(BJ)": 150.4, "CCSD(T)": 154.8, "ωB97M-V in C-PCM": 147.5}, "energy_without_thermal_terms_by_ωB97M-V_kJ_per_mol": 96.6, "centre": "Ge1", "centre's_charge": 0.64, "centre's_neighbours": [{"atoms": "Ge1–H2", "group": "H₂, which leaves", "length_ang": 1.791, "bond_order": 0.4, "charge": -0.15}, {"atoms": "Ge1–O3", "group": "OH₂", "length_ang": 2.259, "bond_order": 0.26, "charge": -0.71, "hydrogen_bonds_accepted": 0, "angle_from_the_leaving_atom": 177}, {"atoms": "Ge1–H7", "group": "H", "length_ang": 1.522, "bond_order": 0.96, "charge": -0.07, "angle_from_the_leaving_atom": 93}, {"atoms": "Ge1–H8", "group": "H", "length_ang": 1.523, "bond_order": 0.96, "charge": -0.08, "angle_from_the_leaving_atom": 93}, {"atoms": "Ge1–H9", "group": "H", "length_ang": 1.525, "bond_order": 0.95, "charge": -0.06, "angle_from_the_leaving_atom": 92}], "other_changing_bonds": [{"atoms": "H2–H13", "length_ang": 0.942, "bond_order": 0.46}, {"atoms": "O4–H13", "length_ang": 1.34, "bond_order": 0.32}], "other_imaginary_modes_counted_as_real_per_cm": ["12i"]}, {"point": "the products' complex", "molecules": "GeH₅O⁺ + H₂ + 3 H₂O", "free_energy_at_25_C_kJ_per_mol": {"ωB97M-V": 24.4, "PBE0-D3(BJ)": 29.8, "r²SCAN-D4": 23.7, "LC-ωPBE-D3(BJ)": 29.7, "CCSD(T)": 26.0, "ωB97M-V in C-PCM": 28.3}, "energy_without_thermal_terms_by_ωB97M-V_kJ_per_mol": -3.9, "centre": "Ge1", "centre's_charge": 0.85, "centre's_neighbours": [{"atoms": "Ge1–H2", "group": "H₂, which leaves", "length_ang": 3.641, "bond_order": 0, "charge": -0.0}, {"atoms": "Ge1–O4", "group": "OH₂", "length_ang": 1.893, "bond_order": 0.6, "charge": -0.69, "hydrogen_bonds_accepted": 0}, {"atoms": "Ge1–H7", "group": "H", "length_ang": 1.527, "bond_order": 0.96, "charge": -0.07}, {"atoms": "Ge1–H8", "group": "H", "length_ang": 1.527, "bond_order": 0.96, "charge": -0.07}, {"atoms": "Ge1–H9", "group": "H", "length_ang": 1.529, "bond_order": 0.95, "charge": -0.09}]}], "barrier": {"at_25_C_kJ_per_mol": {"ωB97M-V": 144.4, "PBE0-D3(BJ)": 139.3, "r²SCAN-D4": 131.6, "LC-ωPBE-D3(BJ)": 150.4, "CCSD(T)": 154.8, "ωB97M-V in C-PCM": 147.5}, "range_over_the_methods_kJ_per_mol": 23.2, "that_range_as_percent_of_ωB97M-V's_barrier": 16, "by_ωB97M-V_it_runs": "from the separate reactants to saddle 1", "its_parts_by_ωB97M-V_kJ_per_mol": {"energy_in_a_vacuum": 84.8, "the_continuum": 11.8, "zero_point_energy": 3.9, "thermal_enthalpy": -2.8, "minus_T_times_entropy": 46.6}, "the_same_rise_by_the_structures'_B3LYP-D4_kJ_per_mol": 144.0}, "rates": [{"celsius": 25, "barrier_by_ωB97M-V_kJ_per_mol": 144.4, "log10_of_the_rate_per_second_with_1_mol_per_L_of_etchant": {"ωB97M-V": -12.5, "PBE0-D3(BJ)": -11.6, "r²SCAN-D4": -10.3, "LC-ωPBE-D3(BJ)": -13.5, "CCSD(T)": -14.3, "ωB97M-V in C-PCM": -13.0}, "log10_of_the_dilute_rate_constant_from_the_separate_reactants_by_ωB97M-V_L_per_mol_s": -12.5}, {"celsius": 80, "barrier_by_ωB97M-V_kJ_per_mol": 152.6, "log10_of_the_rate_per_second_with_1_mol_per_L_of_etchant": {"ωB97M-V": -9.7, "PBE0-D3(BJ)": -8.9, "r²SCAN-D4": -7.8, "LC-ωPBE-D3(BJ)": -10.6, "CCSD(T)": -11.2, "ωB97M-V in C-PCM": -10.2}}, {"celsius": 160, "barrier_by_ωB97M-V_kJ_per_mol": 164.2, "log10_of_the_rate_per_second_with_1_mol_per_L_of_etchant": {"ωB97M-V": -6.8, "PBE0-D3(BJ)": -6.2, "r²SCAN-D4": -5.3, "LC-ωPBE-D3(BJ)": -7.6, "CCSD(T)": -8.1, "ωB97M-V in C-PCM": -7.2}}], "net_reaction": {"about": "That bond's reaction with the neutral reagent, between separate molecules in the continuum with no explicit water, each at 1 mol/L but for water, which is pure. Against eight measured equilibria, ωB97M-V's net reactions are 28 kJ/mol (109%) too favourable for the four in which HF replaces a borate's OH, and 6 (47%) off on average for the rest.", "smiles": "O + [GeH4] >> [H][H] + [OH][GeH3]", "free_energy_at_25_C_kJ_per_mol": {"ωB97M-V": 1.5, "PBE0-D3(BJ)": 7.2, "r²SCAN-D4": -1.9, "LC-ωPBE-D3(BJ)": 5.3, "CCSD(T)": 4.7, "ωB97M-V in C-PCM": -0.6}, "energy_without_thermal_terms_by_ωB97M-V_kJ_per_mol": 14.8}, "starts_in_the_search": 10851, "series": ["Ge–H, with H or SiH₃ on the centre, in which what changes is the number of SiH₃ groups on the centre", "Ge–H, with H or GeH₃ on the centre, in which what changes is the number of GeH₃ groups on the centre", "GeH₃–H with each etchant"], "structures_ang": {"the separate cluster": ["Ge 0.000 0.000 -0.001", "H 1.130 0.026 -1.045", "H -1.244 -0.674 -0.605", "H -0.348 1.440 0.415", "H 0.462 -0.792 1.236"], "the reactants' complex": ["Ge 1.084 -0.182 -1.999", "H 1.447 -1.354 -1.070", "O -2.001 -1.619 0.002", "O -1.006 2.390 0.079", "O -0.899 0.210 1.445", "O 1.582 -0.337 1.872", "H -0.432 -0.189 -2.265", "H 1.839 -0.329 -3.331", "H 1.480 1.145 -1.327", "H -1.832 -2.516 0.334", "H 1.711 -0.977 2.591", "H -1.612 -1.603 -0.888", "H -0.893 3.186 0.624", "H -0.267 2.409 -0.553", "H -1.319 -0.529 0.875", "H -0.929 1.084 0.913", "H 1.967 -0.760 1.086", "H 0.082 -0.029 1.613"], "saddle 1": ["Ge -0.711 -0.114 1.502", "H 0.788 -0.294 2.465", "O -2.566 0.042 0.222", "O 2.575 -0.316 1.048", "O -1.106 0.151 -2.080", "O 1.596 -0.431 -1.411", "H -0.463 -1.392 0.713", "H -0.286 1.234 0.933", "H -1.575 -0.158 2.757", "H -3.074 0.857 0.371", "H 2.212 -0.316 0.108", "H -2.189 0.121 -0.692", "H 1.510 -0.295 1.861", "H 3.027 0.538 1.166", "H -1.375 -0.487 -2.761", "H -1.140 1.014 -2.524", "H 2.119 0.043 -2.076", "H 0.660 -0.196 -1.601"], "the products' complex": ["Ge -0.560 -2.650 -0.815", "H -0.921 -0.282 1.927", "O 0.449 2.318 0.818", "O 0.154 -0.922 -1.113", "O -1.354 1.125 -0.913", "O 1.920 0.001 0.474", "H -1.544 -2.786 -1.974", "H 0.690 -3.522 -0.909", "H -1.202 -2.591 0.571", "H -0.513 -0.134 -1.100", "H 2.772 0.192 0.052", "H 0.848 3.161 0.547", "H 0.123 2.473 1.720", "H -1.072 0.051 2.594", "H -0.786 1.665 -0.312", "H -1.435 1.642 -1.730", "H 0.923 -0.623 -0.491", "H 1.509 0.881 0.655"]}, "run_times": ["search by a learned potential (OrbMol-v2) plus a model of solvation, 2 runs (13 to 18 atoms): 310 to 1,040 s each on 16 vCPUs (AMD EPYC).", "convergence of saddles, with the descents to their ends, by B3LYP-D4 in C-PCM water, in PySCF (18 atoms): 473 s on 4 vCPUs (AMD EPYC).", "relaxation of the lowest candidates by B3LYP-D4 in C-PCM water, in PySCF, 7 runs (2 to 18 atoms): 12 to 296 s each on 4 vCPUs (AMD EPYC).", "vibrations by B3LYP-D4 in C-PCM water, in PySCF, 3 runs (18 atoms): 133 to 159 s each on 16 vCPUs (AMD EPYC).", "search by a learned potential (OrbMol-v2) plus a model of solvation, 4 runs (2 to 6 atoms): 10 to 15 s each on 4 vCPUs (AMD EPYC).", "vibrations by B3LYP-D4 in C-PCM water, in PySCF, 5 runs (2 to 13 atoms): 4 to 149 s each on 4 vCPUs (AMD EPYC, Intel Xeon).", "def2-TZVPD single points in PySCF, in four functionals in SMD water, and in ωB97M-V also in C-PCM and a vacuum, 8 runs (2 to 18 atoms): 5 to 208 s each on 4 vCPUs (AMD EPYC)."]}